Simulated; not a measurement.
{"formula": "MnPd6In5", "space_group": "Cmmm", "property": "orbital make-up of the electronic states", "method": {"name": "r²SCAN, with Löwdin's projections of the states", "program": "our DFT code", "known_error": "In our tests on 61 crystals, our DFT code and VASP agreed within 0.05 eV on a centre and 1 point on a share nine times in ten, but another choice of orbitals often changes a share by 10 to 60% of itself, and typically moves a centre by 0.1 eV, or by 0.3 for an early metal's d and 0.7 for a metal's p."}, "notes": ["Our DFT code projects the states on free atoms' orbitals, made orthogonal by Löwdin's method, and our own script averages over energy, so counts and shares are approximate.", "A shell's centre is the mean energy of the middle 80% of its filled states, over all its element's atoms, and its marks are the means around their 10% and 90% points. Its count includes its share of the bonds, so a formally empty shell has one too.", "Energies are from the Fermi level, and states are counted down to −12 eV, or −17 for In 5s and In 5p. A shell may have gaps between its marks, so its centre is a mean and needn't be a level. Weight in a distant band can pull a mark far out, and the centre too.", "Densities of states are of both spins, and are converged to about 5%, except beside narrow peaks and in dips. Those at the Fermi level are averaged over about 0.1 eV, so beside a steep edge they take in its tail.", "The rest of the states lies in shells that aren't named, such as most elements' outer s, or in no orbital, as between the atoms. Most metals' empty p shells aren't projected on, so their neighbours' counts and shares take in part of that weight.", "These states are calculated without spin–orbit coupling, which would split In 5p.", "The remaining notes are on the crystal's structure and ground state.", "r²SCAN can give a metal moments that are too large, or that the real one lacks, and can choose the wrong order."], "values": {"filled_shells": {"Mn 3d": {"electrons_per_atom": 5.4, "centre_eV": -3.52, "lower_mark_eV": -4.8, "upper_mark_eV": -1.9}, "Pd 4d": {"electrons_per_atom": 9.4, "centre_eV": -3.32, "lower_mark_eV": -4.9, "upper_mark_eV": -1.9}, "In 5s": {"electrons_per_atom": 1.0, "centre_eV": -6.71, "lower_mark_eV": -8.9, "upper_mark_eV": -2.3}, "In 5p": {"electrons_per_atom": 2.2, "centre_eV": -3.78, "lower_mark_eV": -7.5, "upper_mark_eV": -0.6}}, "states_at_the_fermi_level_per_eV_per_atom": 0.32, "mean_states_per_eV_per_atom_in_ranges_from_the_fermi_level": {"−1.5 to 0 eV": 0.4, "−0.3 to 0 eV": 0.35, "0 to 0.3 eV": 0.31, "0 to 1.5 eV": 0.31}, "shares_at_the_fermi_level_percent": {"In 5p": 42, "Pd 4d": 31, "In 5s": 9, "Mn 3d": 6, "the rest": 12}, "states_at_the_fermi_level_per_eV_per_atom_of_its_element": {"Mn 3d": 0.23, "Pd 4d": 0.2, "In 5s": 0.073, "In 5p": 0.32}}, "structure": {"cell": {"a": 4.571, "b": 13.703, "c": 6.533}, "sites": [["Mn", "2a", 0, 0, 0], ["Pd", "4l", 0, 0.5, 0.2497], ["Pd", "8n", 0, 0.1652, 0.2459], ["In", "2d", 0, 0, 0.5], ["In", "4i", 0, 0.3373, 0], ["In", "4j", 0, 0.3328, 0.5]], "relaxed_in": "r²SCAN", "starting_structure": "a calculated one from the Alexandria database"}, "ground_state": {"method": "r²SCAN", "program": "our DFT code", "energy_above_hull_meV_per_atom": 5, "magnetic_order": "ferromagnetic"}, "notes_on_the_results": {"notes": ["Within 1.5 eV of the Fermi level the density of states, per eV and atom and averaged over about 0.1 eV, is highest (0.57) at −0.95 eV. It stays above half of that from −1.28 to +0.83 eV. Within 1.5 eV of the Fermi level it is lowest (0.20) at the lower end of that range."]}, "run_times": {"this_property": ["Our DFT code, r²SCAN single point with density of states, 2 runs (12 atoms, 2,250-point k-mesh for the density of states, spin-polarised): 2.2 min (384 k-points) and 2.9 min (1,152 k-points) on 16 vCPUs (AMD EPYC)."]}}